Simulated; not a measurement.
{"formula": "C14H15N5S2", "space_group": "P-1", "property": "Bader charges", "method": {"name": "r²SCAN+rVV10, with Bader's analysis of the density", "program": "our DFT code", "known_error": "In our tests on over 100 crystals, our DFT code's and VASP's mean charges of an element differed by 0.01 e in the median, and by about 0.3 e at most, in perchlorates, where our DFT code's match a calculation with all the electrons."}, "notes": ["Sites are numbered by element in the order of the structure's list, and are given only where an element's atoms differ by 0.05 e or more.", "A Bader charge is not an oxidation state: in a salt it's usually smaller, and in an alloy it also counts how the atoms share the space.", "Our own script averages the atoms' charges, and gives any maximum of the density on a bond between two like atoms of a non-metal or metalloid to those atoms.", "The remaining notes are on the crystal's structure and ground state.", "In a crystal of molecules, the gap in r²SCAN+rVV10 was typically 35 to 45% narrower than by G₀W₀ in our tests."], "structure": {"cell": {"a": 6.905, "b": 7.798, "c": 14.072, "alpha": 106.81, "beta": 89.43, "gamma": 95.58}, "sites": [["C", "2i", 0.0319, 0.4115, 0.338], ["C", "2i", 0.0485, 0.159, 0.4025], ["C", "2i", 0.1291, 0.269, 0.3472], ["C", "2i", 0.1293, 0.8084, 0.552], ["C", "2i", 0.1461, 0.5541, 0.6161], ["C", "2i", 0.1645, 0.7579, 0.1911], ["C", "2i", 0.2262, 0.6662, 0.5616], ["C", "2i", 0.2178, 0.8792, 0.893], ["C", "2i", 0.224, 0.0081, 0.8422], ["C", "2i", 0.2627, 0.0987, 0.04], ["C", "2i", 0.2598, 0.2287, 0.9894], ["C", "2i", 0.252, 0.4011, 0.6264], ["C", "2i", 0.2751, 0.4239, 0.0427], ["C", "2i", 0.4497, 0.6876, 0.2687], ["H", "2i", 0.096, 0.4981, 0.2957], ["H", "2i", 0.0593, 0.6844, 0.1333], ["H", "2i", 0.0933, 0.792, 0.2628], ["H", "2i", 0.1264, 0.0492, 0.4098], ["H", "2i", 0.1944, 0.8931, 0.509], ["H", "2i", 0.1539, 0.2914, 0.6387], ["H", "2i", 0.223, 0.883, 0.1769], ["H", "2i", 0.2691, 0.2456, 0.3127], ["H", "2i", 0.1946, 0.7371, 0.8532], ["H", "2i", 0.2124, 0.9701, 0.7618], ["H", "2i", 0.27, 0.4784, 0.9116], ["H", "2i", 0.2817, 0.139, 0.1201], ["H", "2i", 0.2792, 0.6712, 0.013], ["H", "2i", 0.3388, 0.3459, 0.5617], ["H", "2i", 0.3646, 0.6409, 0.5254], ["N", "2i", 0.2418, 0.9239, 0.9917], ["N", "2i", 0.245, 0.1832, 0.8906], ["N", "2i", 0.2663, 0.5347, 0.9861], ["N", "2i", 0.2955, 0.4622, 0.1386], ["N", "2i", 0.319, 0.6436, 0.1925], ["S", "2i", 0.415, 0.4945, 0.7336], ["S", "2i", 0.4774, 0.8874, 0.3527]], "relaxed_in": "r²SCAN+rVV10", "starting_structure": "a measured one from the Crystallography Open Database"}, "values": {"mean_charges_e": {"C": 0.25, "H": 0.12, "N": -1.12, "S": 0.11}, "charges_of_unlike_sites_e": {"C1": -0.04, "C2": -0.06, "C3": -0.05, "C4": -0.04, "C5": -0.02, "C6": 0.31, "C7": -0.04, "C8": 0.53, "C9": 0.56, "C10": 0.59, "C11": 0.58, "C12": -0.09, "C13": 1.26, "C14": 0.04, "H1": 0.05, "H2": 0.07, "H3": 0.06, "H4": 0.05, "H5": 0.06, "H6": 0.06, "H7": 0.06, "H8": 0.06, "H9": 0.09, "H10": 0.12, "H11": 0.47, "H12": 0.11, "H13": 0.49, "H14": 0.07, "H15": 0.04, "N1": -1.3, "N2": -1.27, "N3": -1.32, "N4": -0.82, "N5": -0.89}, "mean_basin_volumes_Å3": {"C": 9.9, "H": 6.2, "N": 14.1, "S": 28.4}}, "ground_state": {"method": "r²SCAN+rVV10", "program": "our DFT code", "energy_above_hull_meV_per_atom": 237, "magnetic_order": "none"}, "notes_on_the_results": {"notes": ["The remaining notes are on the crystal's structure and ground state.", "Its volume ends 7% smaller than in the measured structure from which it began. The calculation leaves out thermal and zero-point expansion."]}, "run_times": {"this_property": ["Our DFT code, r²SCAN+rVV10 single point with Bader charges (72 atoms, 60 k-points): 45 s on 16 vCPUs (Intel Xeon)."]}}